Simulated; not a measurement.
{"formula": "YAg3Zn2", "space_group": "P6_3/mmc", "property": "electric field gradients and quadrupole couplings", "method": {"name": "r²SCAN", "program": "dft", "known_error": "In our tests on 74 crystals, 83 quadrupole couplings of various elements lay typically 10% from the measured ones, and within 25% four times in five, though small ones can be far off."}, "notes": ["The gradients are for atoms at rest. Vzz is the tensor's principal value of largest size. A coupling is the size of eQVzz/h, for the isotope's tabulated quadrupole moment Q (Stone, IAEA, INDC(NDS)-0833, 2021). A site's number counts its element's sites in the structure's order."], "caution": "Some of these results are doubtful; see the notes after them.", "structure": {"cell": {"a": 4.527, "c": 12.594}, "sites": [["Y", "2b", 0, 0, 0.25], ["Ag", "2a", 0, 0, 0], ["Ag", "4f", "1/3", "2/3", 0.1009], ["Zn", "4f", "1/3", "2/3", 0.6181]], "relaxed_in": "r²SCAN", "starting_structure": "a calculated one from the Alexandria database"}, "values": {"sites": {"Y": {"Vzz_1e21_V_per_m2": -3.02, "asymmetry": 0.0}, "Ag1": {"Vzz_1e21_V_per_m2": 4.24, "asymmetry": 0.0}, "Ag2": {"Vzz_1e21_V_per_m2": 6.85, "asymmetry": 0.0}, "Zn": {"Vzz_1e21_V_per_m2": 3.94, "asymmetry": 0.0, "Vzz_axis": "along c (towards a neighbouring Ag)", "isotope": "67Zn", "quadrupole_coupling_size_MHz": 11.6, "highest_NQR_line_MHz": 3.49}}}, "ground_state": {"method": "r²SCAN", "program": "dft", "energy_above_hull_meV_per_atom": 61, "magnetic_order": "none"}, "notes_on_the_results": {"notes": ["At Y, Ag1 and Ag2, a coarser mesh of k-points may change the gradient by up to a quarter, or by 0.04 × 10²¹ V/m² where it is small."]}, "run_times": {"this_property": ["r²SCAN single point with electric field gradients (12 atoms, 980 k-points): 23 s on 16 vCPUs (Intel Xeon).", "r²SCAN single point with electric field gradients (12 atoms, 484 k-points): 42 s on 4 vCPUs (Intel Xeon).", "Together these used 8.9 vCPU-minutes."]}}